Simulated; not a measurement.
{"formula": "Sc2IrGa3", "space_group": "Fmmm", "property": "Mössbauer parameters", "of": {"nucleus": "193Ir"}, "method": {"name": "r²SCAN", "program": "dft", "known_error": "These runs use's own PAW data, which differ from the ground state's."}, "notes": ["Spin–orbit coupling is left out, which can move the gradients at and beside Ir. In our tests it moved some heavy elements' by next to nothing, and Bi's in Bi₂Se₃ by over half."], "structure": {"cell": {"a": 6.353, "b": 8.686, "c": 14.927}, "sites": [["Sc", "8f", 0.25, 0.25, 0.25], ["Sc", "8g", 0.2418, 0, 0], ["Ir", "8i", 0, 0, 0.162], ["Ga", "8i", 0, 0, 0.3305], ["Ga", "16m", 0, 0.2494, 0.4166]], "relaxed_in": "r²SCAN", "starting_structure": "a calculated one from the Alexandria database"}, "values": {"sites": {"Ir": {"isomer_shift_mm_per_s": 0.48, "quadrupole_splitting_mm_per_s": 5.37, "Vzz_1e21_V_per_m2": 34.8, "asymmetry": 0.05, "Vzz_axis": "along a"}}}, "ground_state": {"method": "r²SCAN", "program": "dft", "energy_above_hull_meV_per_atom": 71, "magnetic_order": "none"}, "notes_on_the_results": {"notes": ["The parameters are for atoms at rest. Velocities are for the γ ray of 73 keV. The splitting has the sign of eQVzz, for the ground level's tabulated quadrupole moment Q of +751 mb (Stone, IAEA, INDC(NDS)-0833, 2021).", "By Löwdin's projections in the DFT code, Ir's d orbitals hold 8.11 electrons, and dxy + dx²−y² − (dxz + dyz)/2 − dz² is −0.05, with z along the axis of Vzz. These counts move charge from anions to cations, so they compare only between sites with like neighbours, and to about 0.03 electron. A positive imbalance makes Vzz more positive, but uneven p orbitals, which aren't counted, often outweigh it.", "The isomer shift is against Ir metal, from the density at the nucleus by a straight line that is fitted to the measured shifts of 7 sites. So few sites make the known error itself unsure, and five of them are complex ions, which we calculated in salts of our own choice.", "The remaining notes are on the crystal's structure and ground state.", "Another structure of this formula, one from OQMD in space group P6_3/mmc, lies 46 meV per atom below the crystal."]}, "run_times": {"this_property": ["r²SCAN single point with electric field gradients (12 atoms, 1,008 k-points): 2.3 min on 4 vCPUs (Intel Xeon).", "r²SCAN single point with electric field gradients on a coarser k-mesh as a check (12 atoms, 504 k-points): 47 s on 4 vCPUs (Intel Xeon).", "r²SCAN single point (12 atoms, 504 k-points): 19 s on 16 vCPUs (Intel Xeon).", "Together these used 17 vCPU-minutes."]}}